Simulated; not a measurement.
{"formula": "KTl2UCl8", "space_group": "P2/m", "property": "Bader charges", "method": {"name": "r²SCAN+rVV10, with Bader's analysis of the density", "program": "our DFT code", "known_error": "In our tests on over 100 crystals, our DFT code's and VASP's mean charges of an element differed by 0.01 e in the median, and by about 0.3 e at most, in perchlorates, where our DFT code's match a calculation with all the electrons."}, "notes": ["Sites are numbered by element in the order of the structure's list, and are given only where an element's atoms differ by 0.05 e or more.", "A Bader charge is not an oxidation state: in a salt it's usually smaller, and in an alloy it also counts how the atoms share the space.", "Our own script averages the atoms' charges, and gives any maximum of the density on a bond between two like atoms of a non-metal or metalloid to those atoms.", "The values leave out spin–orbit coupling.", "The remaining notes are on the crystal's structure and ground state.", "A partly filled 5f shell has several states in r²SCAN, and a calculation can end in one that is up to 0.1 eV per atom above the lowest, with another gap and another ranking of the magnetic orders. In our tests against measurement, r²SCAN bound uranium's fluorides and chlorides too strongly, by 0.06 to 0.24 eV per atom, and most at its highest valences.", "The ground state's moments on uranium are the spins alone, without the orbital moments that spin–orbit coupling brings. The real moments on uranium, and their order, may be quite different, or they may vanish.", "r²SCAN puts the filled 5f levels of uranium too high and the empty ones too low, so the real gap may be much wider than r²SCAN's, as it was by 1.5 to 2 eV in our tests of three dioxides.", "r²SCAN+rVV10 can choose the wrong magnetic order, or give one to a crystal that really has none."], "caution": "The crystal's structure or ground state is in some doubt; see the notes after the results.", "structure": {"cell": {"a": 5.828, "b": 9.322, "c": 7.517, "beta": 106.31}, "sites": [["K", "1a", 0, 0, 0], ["Tl", "2l", 0.5, 0.2286, 0.5], ["U", "1b", 0, 0.5, 0], ["Cl", "2m", 0.5235, 0, 0.2477], ["Cl", "2n", 0.4236, 0.5, 0.199], ["Cl", "4o", 0.067, 0.3017, 0.7856]], "relaxed_in": "r²SCAN+rVV10", "starting_structure": "a calculated one from the Alexandria database"}, "values": {"mean_charges_e": {"K": 0.88, "Tl": 0.75, "U": 2.49, "Cl": -0.61}, "charges_of_unlike_sites_e": {"Cl1": -0.72, "Cl2": -0.55, "Cl3": -0.58}, "mean_basin_volumes_Å3": {"K": 22.6, "Tl": 32.8, "U": 17.4, "Cl": 33.2}}, "ground_state": {"method": "r²SCAN+rVV10", "program": "our DFT code", "energy_above_hull_meV_per_atom": 65, "magnetic_order": "ferromagnetic", "kind_of_order_is_decided_in_this_method": false}, "notes_on_the_results": {"notes": ["The basins leave out 5% of the cell, where the density is under 0.001 electrons per bohr³.", "The remaining notes are on the crystal's structure and ground state.", "The crystal's relaxation moved far from the starting structure.", "The crystal's strongest bonds, judged by their lengths, formed layers before its relaxation, and now form a three-dimensional network.", "The magnetic order is undecided, since the lowest states are too close to rank with confidence.", "The gap depends on the order: in r²SCAN+rVV10 and on the same k-points, another state, with opposed spins and no net moment, has a gap that is 0.05 eV wider."]}, "run_times": {"this_property": ["Our DFT code, r²SCAN+rVV10 single point with Bader charges (12 atoms, 96 k-points, spin-polarised): 60 s on 16 vCPUs (Intel Xeon)."]}}